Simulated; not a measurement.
{"formula": "K2Mg2O3", "space_group": "P2_1/c", "property": "refractive index and optical absorption", "method": {"name": "r²SCAN by independent particles, moved to HSE06's gap, without excitons, local fields, phonons or spin–orbit coupling", "program": "dft", "known_error": "In our tests on 54 crystals with direct gaps over 1.2 eV, it missed the refractive index measured below the gap by 3% on average, while Abbe numbers were about a quarter too high, and absorption near the edge was often only half the measured."}, "notes": ["The onsets rest on HSE06's gap, which is too narrow in such oxides, and leave out excitons, which lower a real edge and so take back some of that error: little of it in MgO, and more than all of it in cubic Li₂O.", "The remaining notes are on the crystal's structure and ground state.", "The gap in r²SCAN is typically 20 to 30% too narrow, by our tests."], "caution": "The crystal's structure or ground state is in some doubt; see the notes after the results.", "values": {"refractive_index_at_long_wavelengths": 1.65, "electronic_permittivity": 2.71, "refractive_index_at_589_nm": 1.67, "refractive_index_at_589_nm_by_polarisation": {"at 39° from a": 1.66, "at 15° from c": 1.67, "along b": 1.68}, "birefringence_at_long_wavelengths": 0.021, "birefringence_at_589_nm": 0.023, "abbe_number": 40, "onset_of_direct_absorption_at_1_per_μm_eV": 4.91, "onset_above_band_gap_eV": 0.29, "onset_of_direct_absorption_at_10_per_μm_eV": 5.69, "direct_absorption_at_589_nm_per_μm": 0, "efficiency_of_an_ideal_solar_cell_0.5_μm_thick_by_direct_absorption_percent": 0.0}, "structure": {"cell": {"a": 5.864, "b": 6.195, "c": 6.315, "beta": 113.79}, "sites": [["K", "4e", 0.1794, 0.1286, 0.4275], ["Mg", "4e", 0.3371, 0.6071, 0.576], ["O", "2a", 0, 0, 0], ["O", "4e", 0.4171, 0.6427, 0.2948]], "relaxed_in": "r²SCAN", "starting_structure": "a calculated one from the Materials Project"}, "ground_state": {"method": "r²SCAN", "program": "dft", "energy_above_hull_meV_per_atom": 23, "magnetic_order": "none"}, "notes_on_the_results": {"notes": ["Every transition is moved up by 0.91 eV, which makes the least direct gap 4.63 eV, as in HSE06. That is also its band gap.", "The transition across r²SCAN's least direct gap, at Γ, is weak: its Kane energy 2|p|²/m is 0.27 eV, as a mean over polarisations. The first transition at that point whose mean Kane energy is 1 eV or more lies 0.31 eV higher.", "Some polarisation reaches 1 per μm at 4.86 eV, and at 4.95 eV all of them do, a spread of 0.08 eV. The first polarisation lies along b and the last nearly perpendicular to the bc plane, 90° apart.", "Up to 12 eV, the mean ε₂, smoothed by 0.1 eV, has peaks of 3.2 at 8.7 eV and 2.6 at 9.8 eV.", "The remaining notes are on the crystal's structure and ground state.", "Learned potentials relaxed some other structures of this formula and put them higher, and DFT didn't calculate them, so one may still be lower."]}, "run_times": {"this_property": ["HSE06 single point with band energies (14 atoms, 24 k-points, bands at 5 k-points): 14 s on 16 vCPUs (Intel Xeon).", "r²SCAN single point with independent-particle optics (14 atoms, 72 k-points, 36-point k-mesh for the optics, 101 bands, k·p interpolation between the k-points): 37 s on 4 vCPUs (Intel Xeon).", "r²SCAN single point with independent-particle optics (14 atoms, 72 k-points, 1 k-point for the optics, 26 empty bands): 18 s on 4 vCPUs (Intel Xeon).", "Together these used 7.4 vCPU-minutes."]}}